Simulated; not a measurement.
{"title": "Co-reactant's ligand exchange, on α-cristobalite SiO₂(101) with 4.9 single silanols per nm²: first Cu(hfac)₂ binds at O–H and loses hfac as Hhfac; and in this step HCOOH replaces the grafted group's hfac with O₂CH, releasing Hhfac", "sort": "co-reactant's ligand exchange", "process": "Steps of this sort occur in a co-reactant's half-cycle of atomic layer deposition. These molecules and this surface are one of many combinations that were calculated for comparison, and need not be a working process.", "equation": "O–Cu(hfac)* + HCOOH → O–Cu(O₂CH)* + Hhfac", "notation": "A star marks what is bound to the surface. The atoms before a grafted atom count the surface's hydrogens that its ligands have taken, and it may be bonded to more. hfac is hexafluoroacetylacetonato.", "surface": "α-cristobalite SiO₂(101) with 4.9 single silanols per nm², carrying the product of O–H* + Cu(hfac)₂ → O–Cu(hfac)* + Hhfac. Its Cu atom is bonded to one O of the face's own", "molecules": ["Cu(hfac)₂, bis(hexafluoroacetylacetonato)copper", "HCOOH, formic acid", "Hhfac, hexafluoroacetylacetone (enol)"], "series": [{"series": "on α-cristobalite SiO₂(101) with 4.9 single silanols per nm²: first M(hfac)₂ binds at O–H and loses hfac as Hhfac; and in this step HCOOH replaces the grafted group's hfac with O₂CH, releasing Hhfac", "what_changes": "the central atom M", "here": "Cu"}, {"series": "on α-cristobalite SiO₂(101) with 4.9 single silanols per nm²: first CuL₂ binds at O–H and loses L as HL; and in this step HCOOH replaces the grafted group's L with O₂CH, releasing HL", "what_changes": "the ligand L", "here": "hfac"}, {"series": "on α-cristobalite SiO₂(101) with 4.9 single silanols per nm²: first Cu(hfac)₂ binds at O–H and loses hfac as Hhfac; and in this step HY replaces the grafted group's hfac with Y, releasing Hhfac", "what_changes": "the molecule HY", "here": "HCOOH"}], "method": {"slab": "The slab was cut from the bulk crystal, with two sheets of tetrahedra. Its lowest layers are held at the bulk's places, and their cut bonds are capped with H. Its top was annealed with the learned potential PET-MAD-S 1.6, and r²SCAN+rVV10 then chose among several forms. The cell has r²SCAN+rVV10's own lattice constants. For this record DFT relaxed all but the 40 held atoms of the slab's 126 (CuSi₃₂C₅H₁₆O₆₆F₆), in a periodic cell of 12.86 by 12.86 Å at 99° (1.63 nm²) that is 27.5 Å high.", "dft": "Plane-wave PAW DFT in our DFT code, with a cutoff of 570 eV (around which the plane waves fade out), the Γ point alone, Gaussian smearing of 0.01 eV and a dipole correction. Each gas is one molecule in a box, at the same cutoff. Structures were converged on r²SCAN+rVV10's own forces, to 0.03 eV/Å unless a doubt says otherwise, by our optimiser, in which a learned potential only chooses the next point. Each energy is then a single point with a search for lower electronic states, magnetic ones included. The values in HSE06-D3(BJ), rev-vdW-DF2, RPBE and ωB97M-V are such single points on r²SCAN+rVV10's structures, and not those methods' own minima or saddles. RPBE has no dispersion term, so can put a state that dispersion binds, as it does a large adsorbed molecule, far too high.", "search": "Paths were searched with the potential PET-MAD (PET-MAD-S 1.6, learned from r²SCAN without spin), with D3(BJ) added. From 4 choices of reacting atoms it relaxed 448 poses with the bonds half made, tried to climb from 68 of them to saddles, and drove the bonds from 40 other starts, and found 28 paths, repeats included. The choices were of these sorts: at the grafted Cu, with the molecule's hydrogen going straight to the hfac; at the grafted Cu, with the acid's other oxygen binding. A second learned potential made 188 further searches for saddles and relaxed 200 poses of the adsorbed gas. The path that is given began as the second potential's proposal. 7 of the lowest paths were then tried in DFT. Each saddle has a negative curvature in DFT, and was followed down on both sides. A lower path, or another reaction altogether, may exist. Any barrier between the gas and the path's start wasn't searched for in DFT.", "zero_point_terms": "They are harmonic, from the vibrations of 10 atoms at and around the reacting bonds, with all the others held. Each is for r²SCAN+rVV10's own states, and needn't suit a method whose value is between others. None is given for a value whose free molecule isn't wholly among those atoms."}, "known_errors": ["This sort of step missed our check against measurements. Against 4 measured apparent activation energies, of silanes with silica's OH and of water with Al–CH₃, with zero-point terms added, r²SCAN+rVV10 was off by 0.27 eV on average (31% of their mean size), and too low in 2. On the same structures the error was 0.26 eV (30%) in HSE06-D3(BJ), 0.28 eV (33%) in rev-vdW-DF2, 0.48 eV (56%) in RPBE. Of 5 differences over 0.3 eV between those cases, r²SCAN+rVV10 had the right sign in 3, and was off by 0.45 eV (55%) on average. One reference was measured in supercritical CO₂, and one is our slope through two measured rates. No barrier of a metal precursor, or on a nitride, was checked. As a rough test of energies, one molecule's ligand exchanges in r²SCAN+rVV10 released this share of a whole cycle's measured heat, which includes the film's condensation: 72% for Al₂O₃.", "In 97 random steps of this kind, searched with one potential, a second search with twice the tries found a path more than 0.1 eV lower, or one with no barrier, in 16, where barriers averaged 0.9 eV. Three slower ones hadn't ended, and neither search can find a mechanism that wasn't among its routes.", "On our structures, mostly of non-metals, VASP's single points repeated 133 of r²SCAN+rVV10's barriers to 0.008 eV on average (1% of their mean size), and 159 reaction energies to 0.012 eV (1%). A finer k-mesh moved such values by under 0.01 eV on average (under 1%), and by 0.17 eV at most.", "Energies are electronic ones, extrapolated to no smearing, with no zero-point, thermal or entropy terms and no spin–orbit coupling. They hold for this slab and coverage, and the slab's size wasn't varied for this case."], "doubts": ["Some of these results are doubtful; see the notes after them."], "reacting_bonds": {"site_and_mechanism": "at the grafted Cu, with the molecule's hydrogen going straight to the hfac", "bonds_to_form": ["H130–O118", "Cu112–O127"], "bonds_to_break": ["O127–H130"], "bonds_free_to_break_or_stay": ["Cu112–O118", "Cu112–O125"]}, "outcome": "Two saddles were found on the path. The path's largest rise is from the adsorbed complex to the products apart.", "values": [{"quantity": "barrier", "definition": "The energy of saddle 1 less that of the adsorbed complex. It's the path's largest rise from a minimum to a later saddle. The path itself starts 0.67 eV above the latter, and no barrier between those two was calculated. In HSE06-D3(BJ), rev-vdW-DF2, RPBE and ωB97M-V, another of the path's saddles or minima gives a larger value, which is the one given.", "eV": {"r²SCAN+rVV10": 1.17, "HSE06-D3(BJ)": 1.09, "rev-vdW-DF2": 1.08, "RPBE": 1.05, "ωB97M-V": 1.08}, "agreement": "The slab's 4 methods with dispersion span 0.09 eV, or 8% of r²SCAN+rVV10's value.", "zero_point_term_to_add_eV": {"r²SCAN+rVV10": 0.0}}, {"quantity": "saddle's energy from the gas", "definition": "The energy of saddle 1 less that of the reactants apart. It's negative where the saddle lies below the gas's level. In HSE06-D3(BJ), rev-vdW-DF2, RPBE and ωB97M-V, another of the path's saddles or minima gives a larger value, which is the one given.", "eV": {"r²SCAN+rVV10": -0.12, "HSE06-D3(BJ)": -0.07, "rev-vdW-DF2": 0.09, "RPBE": 0.93, "ωB97M-V": -0.12}, "agreement": "The slab's 4 methods with dispersion disagree on the sign, and span 0.21 eV, or 175% of r²SCAN+rVV10's value. RPBE, without dispersion, has the opposite sign to r²SCAN+rVV10."}, {"quantity": "reverse barrier", "definition": "The energy of saddle 1 less that of the path's end. It's the largest such rise on the way back from the path's end. In HSE06-D3(BJ), rev-vdW-DF2, RPBE and ωB97M-V, another of the path's saddles or minima gives a larger value, which is the one given.", "eV": {"r²SCAN+rVV10": 0.12, "HSE06-D3(BJ)": 0.08, "rev-vdW-DF2": 0.09, "RPBE": -0.02, "ωB97M-V": 0.12}, "agreement": "The slab's 4 methods with dispersion span 0.04 eV, or 33% of r²SCAN+rVV10's value.", "zero_point_term_to_add_eV": {"r²SCAN+rVV10": 0.02}}, {"quantity": "largest rise", "definition": "Each method's own largest rise from one state to a later one, between the reactants and the products, among the states that it calculated. In r²SCAN+rVV10 it's from the adsorbed complex to the products apart.", "eV": {"r²SCAN+rVV10": 2.19, "HSE06-D3(BJ)": 1.96, "rev-vdW-DF2": 1.81, "RPBE": 1.07, "ωB97M-V": 2.08}, "agreement": "The slab's 4 methods with dispersion span 0.38 eV, or 17% of r²SCAN+rVV10's value."}, {"quantity": "adsorption energy", "definition": "The energy of the adsorbed complex less that of the reactants apart. It's negative where the gas binds, before it reacts. Only places near the reacting sites were searched.", "eV": {"r²SCAN+rVV10": -1.29, "HSE06-D3(BJ)": -1.15, "rev-vdW-DF2": -0.99, "RPBE": -0.13, "ωB97M-V": -1.2}, "agreement": "The slab's 4 methods with dispersion agree on the sign, and span 0.30 eV, or 23% of r²SCAN+rVV10's value. RPBE, without dispersion, has the same sign as r²SCAN+rVV10."}, {"quantity": "reaction energy", "definition": "The energy of the products apart less that of the reactants apart. It's negative where the step releases energy. The surface after was relaxed from this path's end, and may not be in its lowest form.", "eV": {"r²SCAN+rVV10": 0.9, "HSE06-D3(BJ)": 0.81, "rev-vdW-DF2": 0.82, "RPBE": 0.53, "ωB97M-V": 0.89}, "agreement": "The slab's 4 methods with dispersion agree on the sign, and span 0.09 eV, or 10% of r²SCAN+rVV10's value. RPBE, without dispersion, has the same sign as r²SCAN+rVV10."}, {"quantity": "reaction energy to the lowest product found", "definition": "The same equation's energy, to the lowest product of a separate search over sites and conformers, which a learned potential proposed and DFT relaxed. No path to that product was calculated. This case's series take this value. Its route or site, before it relaxed: at the grafted Cu, with the acid's other oxygen binding. In it Cu112 is bonded to O98, O127, O129, O104 and C128; O127 is bonded to C128 and Cu112; O129 is bonded to C128 and Cu112.", "eV": {"r²SCAN+rVV10": 0.46, "HSE06-D3(BJ)": 0.43, "rev-vdW-DF2": 0.46, "RPBE": 0.15, "ωB97M-V": 0.44}, "agreement": "The slab's 4 methods with dispersion agree on the sign, and span 0.03 eV, or 7% of r²SCAN+rVV10's value. RPBE, without dispersion, has the same sign as r²SCAN+rVV10."}, {"quantity": "reaction energy before anything leaves", "definition": "The energy of the path's end less that of the reactants apart.", "eV": {"r²SCAN+rVV10": -0.24, "HSE06-D3(BJ)": -0.14, "rev-vdW-DF2": 0.0, "RPBE": 0.94, "ωB97M-V": -0.24}, "agreement": "The slab's 4 methods with dispersion span 0.24 eV, or 100% of r²SCAN+rVV10's value. RPBE, without dispersion, has the opposite sign to r²SCAN+rVV10."}, {"quantity": "desorption energy of what leaves", "definition": "The energy of the products apart less that of the path's end. It includes the surface's relaxation afterwards, and no barrier to it was searched for.", "eV": {"r²SCAN+rVV10": 1.14, "HSE06-D3(BJ)": 0.95, "rev-vdW-DF2": 0.82, "RPBE": -0.41, "ωB97M-V": 1.12}, "agreement": "The slab's 4 methods with dispersion agree on the sign, and span 0.32 eV, or 28% of r²SCAN+rVV10's value. RPBE, without dispersion, has the opposite sign to r²SCAN+rVV10."}], "notes": ["No rate is given, since the barrier or the vibrations that were calculated don't support one."], "states": {"about": "All of these are r²SCAN+rVV10's, unless a key names another method. An atom's number is its place in the cell, and a bonded neighbour is any atom within about 1.3 times the sum of the covalent radii, which at a saddle can be a mere contact. Energies count from the surface before the step, with any arriving gas far away. An imaginary wavenumber is from DFT's curvature along a direction that the optimiser's model gave, so its size is a lower limit. Stiff vibrations are the harmonic ones above 1300 cm⁻¹, of the atoms around the reacting bonds alone. Atoms' moments are Hirshfeld's. A slab's gap and edges are those of the whole thin slab at its k-points, surface states and underside included, so they aren't the material's own. Where a molecule has no bound empty level, its LUMO is a state of its box. The dipole is the whole cell's, and is positive where its positive end is on top.", "in_order": [{"state": "the surface before the step", "is": "a minimum", "lengths_Å": {"Cu112–O118": 1.92, "Cu112–O125": 1.87}, "stiff_vibrations_per_cm": [1460, 1600], "bonded_neighbours_Å": {"Cu112": "O98 1.78, O125 1.87, O118 1.92", "O118": "C117 1.27, Cu112 1.92", "O125": "C120 1.26, Cu112 1.87"}, "bader_charges_e": {"Cu112": 1.23, "O118": -1.17, "O125": -1.15}, "moments_muB": {"cell": 1.0, "Cu112": 0.65, "O98": 0.13}, "gap_eV": {"r²SCAN+rVV10": 1.56, "HSE06-D3(BJ)": 3.64}, "band_edges_from_the_vacuum_eV": {"r²SCAN+rVV10": {"highest_filled": -6.93, "lowest_empty": -5.37}, "HSE06-D3(BJ)": {"highest_filled": -8.01, "lowest_empty": -4.37}}, "dipole_e_Å": 0.22}, {"state": "the arriving gas", "is": "a molecule of CH₂O₂", "lengths_Å": {"O127–H130": 0.97}, "stiff_vibrations_per_cm": [1561, 3030, 3708], "bonded_neighbours_Å": {"O127": "H130 0.97, C128 1.34", "H130": "O127 0.97"}, "bader_charges_e": {"O127": -1.15, "H130": 0.59}, "homo_lumo_gap_eV": {"r²SCAN+rVV10": 6.06, "HSE06-D3(BJ)": 7.47}}, {"state": "the adsorbed complex", "is": "a minimum off the path, the lowest that was found with the gas whole, which may lie at another site", "energy_eV": -1.29, "lengths_Å": {"O127–H130": 1.04, "H130–O98": 1.48, "O129–H103": 1.69}, "stiff_vibrations_per_cm": [1357, 1465, 1483, 1548, 1618, 2414, 3042], "bonded_neighbours_Å": {"O98": "Si74 1.60, Cu112 1.90", "H103": "O100 0.98", "O127": "H130 1.04, C128 1.28", "O129": "C128 1.23", "H130": "O127 1.04"}, "bader_charges_e": {"O98": -1.5, "H103": 0.66, "O127": -1.22, "O129": -1.27, "H130": 0.66, "sum over the atoms from the gas": -0.01}, "moments_muB": {"cell": 1.0, "Cu112": 0.69}, "gap_eV": {"r²SCAN+rVV10": 2.04, "HSE06-D3(BJ)": 3.9}, "dipole_e_Å": -0.09, "other_bonds_since_the_reactants": "O78–Cu112 formed"}, {"state": "the path's start", "is": "a minimum", "energy_eV": -0.62, "lengths_Å": {"H130–O118": 3.7, "Cu112–O127": 2.8, "O127–H130": 0.97, "Cu112–O118": 1.92, "Cu112–O125": 1.87}}, {"state": "saddle 1", "is": "a saddle", "energy_eV": -0.12, "lengths_Å": {"H130–O118": 1.73, "Cu112–O127": 2.09, "O127–H130": 0.99, "Cu112–O118": 2.97, "Cu112–O125": 1.88}, "angles_deg": {"O127–H130–O118": 146, "Cu112–O118–H130": 55, "H130–O127–Cu112": 98, "O118–Cu112–O127": 59, "O125–Cu112–O127": 87}, "imaginary_wavenumber_per_cm": 25, "stiff_vibrations_per_cm": [1484, 1529, 1651, 3109, 3315], "bonded_neighbours_Å": {"Cu112": "O98 1.81, O125 1.88, O104 2.06, O127 2.09", "O118": "C117 1.24", "O125": "C120 1.27, Cu112 1.88", "O127": "H130 0.99, C128 1.36, Cu112 2.09", "H130": "O127 0.99"}, "bader_charges_e": {"Cu112": 1.29, "O118": -1.21, "O125": -1.19, "O127": -1.19, "H130": 0.66}, "moments_muB": {"cell": 1.0, "Cu112": 0.69}, "gap_eV": {"r²SCAN+rVV10": 1.62, "HSE06-D3(BJ)": 3.33}, "dipole_e_Å": 0.14}, {"state": "intermediate 1", "is": "a minimum", "energy_eV": -0.18, "lengths_Å": {"H130–O118": 1.52, "Cu112–O127": 2.03, "O127–H130": 1.03, "Cu112–O118": 3.51, "Cu112–O125": 1.93}, "other_bonds_since_the_reactants": "O104–Cu112 formed"}, {"state": "saddle 2", "is": "a saddle", "energy_eV": -0.15, "lengths_Å": {"H130–O118": 1.22, "Cu112–O127": 1.99, "O127–H130": 1.19, "Cu112–O118": 3.51, "Cu112–O125": 1.93}, "angles_deg": {"O127–H130–O118": 174, "Cu112–O118–H130": 31, "H130–O127–Cu112": 104, "O118–Cu112–O127": 41, "O125–Cu112–O127": 85}, "imaginary_wavenumber_per_cm": 209, "stiff_vibrations_per_cm": [1305, 1455, 1505, 1619, 1648, 3081], "bonded_neighbours_Å": {"Cu112": "O98 1.84, O125 1.93, O127 1.99, O104 2.04", "O118": "H130 1.22, C117 1.26", "O125": "C120 1.26, Cu112 1.93", "O127": "H130 1.19, C128 1.32, Cu112 1.99", "H130": "O127 1.19, O118 1.22"}, "bader_charges_e": {"Cu112": 1.29, "O118": -1.19, "O125": -1.19, "O127": -1.21, "H130": 0.66}, "moments_muB": {"cell": 1.0, "Cu112": 0.69}, "gap_eV": {"r²SCAN+rVV10": 1.81, "HSE06-D3(BJ)": 3.49}, "dipole_e_Å": 0.03}, {"state": "the path's end", "is": "a minimum", "energy_eV": -0.24, "lengths_Å": {"H130–O118": 1.04, "Cu112–O127": 1.94, "O127–H130": 1.51, "Cu112–O118": 3.61, "Cu112–O125": 1.96}, "stiff_vibrations_per_cm": [1378, 1475, 1487, 1624, 2479, 3042], "bonded_neighbours_Å": {"Cu112": "O98 1.84, O127 1.94, O125 1.96, O104 2.06", "O118": "H130 1.04, C117 1.29", "O125": "C120 1.25, Cu112 1.96", "O127": "C128 1.30, Cu112 1.94", "H130": "O118 1.04"}, "bader_charges_e": {"Cu112": 1.29, "O118": -1.2, "O125": -1.19, "O127": -1.22, "H130": 0.67}, "moments_muB": {"cell": 1.0, "Cu112": 0.69}, "gap_eV": {"r²SCAN+rVV10": 1.9, "HSE06-D3(BJ)": 3.84}, "dipole_e_Å": -0.03}, {"state": "the surface after the step", "is": "a minimum", "lengths_Å": {"Cu112–O127": 1.84}, "stiff_vibrations_per_cm": [1354, 1493, 2982], "bonded_neighbours_Å": {"Cu112": "O98 1.82, O127 1.84, O104 2.01", "O127": "C128 1.28, Cu112 1.84"}, "bader_charges_e": {"Cu112": 1.22, "O127": -1.17}, "moments_muB": {"cell": 1.0, "Cu112": 0.67, "O98": 0.12, "O127": 0.12}, "gap_eV": {"r²SCAN+rVV10": 1.45, "HSE06-D3(BJ)": 3.45}, "band_edges_from_the_vacuum_eV": {"r²SCAN+rVV10": {"highest_filled": -6.93, "lowest_empty": -5.47}, "HSE06-D3(BJ)": {"highest_filled": -7.94, "lowest_empty": -4.5}}, "dipole_e_Å": 0.18, "other_bonds_since_the_reactants": "O104–Cu112 formed"}, {"state": "the leaving gas", "is": "a molecule of C₅H₂O₂F₆", "lengths_Å": {"H130–O118": 1.01}, "stiff_vibrations_per_cm": [1388, 1543, 1665, 2897], "bonded_neighbours_Å": {"O118": "H130 1.01, C117 1.31", "O125": "C120 1.23", "H130": "O118 1.01"}, "bader_charges_e": {"O118": -1.16, "O125": -1.15, "H130": 0.65}, "homo_lumo_gap_eV": {"r²SCAN+rVV10": 3.76, "HSE06-D3(BJ)": 4.67}}]}, "structures": {"about": "Positions in Å of the reacting groups and the atoms that hold them, with the vacuum along +z. The slab is periodic in its plane, so two bonded atoms may be printed a cell apart. The minima and saddles are r²SCAN+rVV10's.", "the path's start": "O98 1.34 11.21 13.93; O104 4.80 11.39 14.11; Cu112 2.59 11.56 15.15; F113 5.47 15.47 17.02; C114 4.56 15.13 16.10; F115 5.09 15.33 14.89; F116 3.50 15.94 16.24; C117 4.12 13.66 16.22; O118 3.17 13.37 15.44; C119 4.78 12.82 17.11; C120 4.41 11.48 17.24; C121 5.18 10.59 18.23; F122 6.06 11.27 18.96; F123 4.33 9.99 19.07; F124 5.84 9.64 17.55; O125 3.50 10.86 16.62; H126 5.59 13.21 17.71; O127 0.37 12.51 16.56; C128 -0.58 12.87 15.68; O129 -1.58 13.47 16.00; H130 0.10 12.83 17.43; H131 -0.32 12.53 14.67", "saddle 1": "O98 1.49 11.25 13.85; O104 4.54 11.61 14.12; Cu112 2.73 11.69 15.10; F113 4.56 16.69 17.59; C114 4.12 16.20 16.42; F115 5.08 16.40 15.51; F116 3.05 16.90 16.05; C117 3.79 14.70 16.55; O118 2.61 14.37 16.38; C119 4.88 13.86 16.86; C120 4.79 12.48 16.92; C121 6.03 11.67 17.33; F122 7.11 12.42 17.54; F123 5.78 10.96 18.43; F124 6.33 10.79 16.34; O125 3.79 11.74 16.66; H126 5.84 14.32 17.05; O127 1.11 12.23 16.31; C128 -0.15 12.31 15.81; O129 -0.84 13.29 15.92; H130 1.44 13.12 16.61; H131 -0.44 11.37 15.34", "saddle 2": "O98 1.55 11.29 13.92; O104 4.55 11.63 14.09; Cu112 2.78 12.11 15.00; F113 2.32 17.63 17.58; C114 2.41 17.17 16.32; F115 3.33 17.90 15.68; F116 1.23 17.35 15.72; C117 2.77 15.67 16.35; O118 1.84 14.96 16.82; C119 4.07 15.31 15.98; C120 4.59 14.03 16.12; C121 6.13 13.93 16.23; F122 6.76 14.85 15.49; F123 6.50 14.09 17.50; F124 6.57 12.71 15.84; O125 3.98 12.94 16.27; H126 4.74 16.11 15.71; O127 1.34 12.68 16.24; C128 0.09 12.52 15.86; O129 -0.67 13.46 15.68; H130 1.64 13.79 16.54; H131 -0.21 11.48 15.75", "the path's end": "O98 1.52 11.24 13.95; O104 4.50 11.44 14.01; Cu112 2.80 12.08 14.98; F113 2.73 17.77 17.41; C114 2.73 17.29 16.15; F115 3.63 17.98 15.44; F116 1.52 17.52 15.63; C117 3.03 15.79 16.17; O118 2.07 15.14 16.74; C119 4.26 15.36 15.73; C120 4.75 14.06 15.93; C121 6.29 13.92 16.09; F122 6.95 14.80 15.34; F123 6.60 14.15 17.37; F124 6.70 12.69 15.77; O125 4.10 13.01 16.10; H126 4.96 16.12 15.40; O127 1.46 12.74 16.21; C128 0.21 12.57 15.91; O129 -0.55 13.49 15.60; H130 1.95 14.14 16.52; H131 -0.15 11.53 15.98"}, "notes_on_the_results": {"doubts": ["The path's start lies 0.67 eV above the adsorbed complex. No path up to it was converged, so a higher saddle may lie there. Or a much easier way may start from that complex.", "At saddle 1 none of the step's own bonds is clearly forming or breaking: each is either well beyond a bond's length or little changed by the unstable mode, in which O118 moves most. So it's either a very loose saddle or that of another motion on the way, such as a group's turning. Values that rest on it are this path's, and a better path may lie lower."]}, "run_times": ["search for the lowest product with the learned potential PET-MAD and D3(BJ), 2 runs (131 to 141 atoms): 495 to 598 s each on 16 vCPUs (Intel Xeon).", "first guesses at the step's saddles with the learned potential PET-MAD and D3(BJ), 3 runs (131 to 141 atoms): 368 to 595 s each on 16 vCPUs (AMD EPYC).", "relaxations with a learned potential, and not DFT, 3 runs (116 to 131 atoms): 37 to 52 s each on one shared H100.", "checks of the proposed structures with the learned potential PET-MAD and D3(BJ), 3 runs (131 to 141 atoms): 108 to 589 s each on 8 vCPUs (AMD EPYC, Intel Xeon).", "r²SCAN+rVV10 relaxation in our DFT code, with the learned potential PET-MAD choosing the steps, 16 runs (112 to 131 atoms): 35 to 992 s each on 16 vCPUs (AMD EPYC, Intel Xeon).", "r²SCAN+rVV10 single point in our DFT code, with a search for lower electronic states, 21 runs (112 to 131 atoms): 54 to 398 s each on 16 vCPUs (AMD EPYC, Intel Xeon).", "r²SCAN+rVV10 relaxation of a molecule in our DFT code, with the learned potential PET-MAD choosing the steps (29 atoms): 116 s on 16 vCPUs (AMD EPYC).", "r²SCAN+rVV10 single point of a molecule in our DFT code, with a search for lower electronic states (29 atoms): 62 s on 16 vCPUs (AMD EPYC).", "search for the step's paths with the learned potential PET-MAD and D3(BJ) (131 atoms): 7,596 s on 16 vCPUs (AMD EPYC).", "searches for saddles and their ends with a learned potential, and not DFT, 3 runs (131 atoms): 63 to 281 s each on one shared H100.", "turning groups about their bonds, with no energies: 4 s on 4 vCPUs (Intel Xeon).", "r²SCAN+rVV10 relaxation of a molecule in our DFT code, with the learned potential PET-MAD choosing the steps, 3 runs (5 to 15 atoms): 18 to 57 s each on 8 vCPUs (AMD EPYC, Intel Xeon).", "r²SCAN+rVV10 single point of a molecule in our DFT code, with a search for lower electronic states, 3 runs (5 to 15 atoms): 18 to 82 s each on 8 vCPUs (AMD EPYC, Intel Xeon).", "r²SCAN+rVV10 search for saddles and their ends in our DFT code, with the learned potential PET-MAD choosing the steps, 3 runs (131 atoms): 5,665 to 6,659 s each on 16 vCPUs (Intel Xeon).", "rev-vdW-DF2 single point in our DFT code, with a search for lower electronic states, 2 runs (116 to 126 atoms): 88 to 98 s each on 16 vCPUs (AMD EPYC).", "RPBE single point in our DFT code, with a search for lower electronic states, 2 runs (116 to 126 atoms): 68 to 117 s each on 16 vCPUs (AMD EPYC, Intel Xeon).", "HSE06-D3(BJ) single point in our DFT code, with a search for lower electronic states, 2 runs (116 to 126 atoms): 17 to 38 s each on one H100.", "ωB97M-V single point in our DFT code, with a search for lower electronic states, 2 runs (116 to 126 atoms): 41 to 52 s each on one H100.", "rev-vdW-DF2 single point of a molecule in our DFT code, with a search for lower electronic states, 2 runs (5 to 15 atoms): 18 to 29 s each on 8 vCPUs (AMD EPYC).", "RPBE single point of a molecule in our DFT code, with a search for lower electronic states, 2 runs (5 to 15 atoms): 11 to 13 s each on 8 vCPUs (AMD EPYC).", "HSE06-D3(BJ) single point of a molecule in our DFT code, with a search for lower electronic states (5 atoms): 16 s on 8 vCPUs (AMD EPYC).", "ωB97M-V single point of a molecule in our DFT code, with a search for lower electronic states (5 atoms): 56 s on 8 vCPUs (AMD EPYC).", "HSE06-D3(BJ) single point of a molecule in our DFT code, with a search for lower electronic states (15 atoms): 11 s on one H200.", "ωB97M-V single point of a molecule in our DFT code, with a search for lower electronic states (15 atoms): 19 s on one H200.", "rev-vdW-DF2 single points on 5 structures in our DFT code, with a search for lower electronic states (131 atoms): 384 s on 16 vCPUs (AMD EPYC).", "RPBE single points on 5 structures in our DFT code, with a search for lower electronic states (131 atoms): 417 s on 16 vCPUs (Intel Xeon).", "HSE06-D3(BJ) single points on 5 structures in our DFT code, with a search for lower electronic states (131 atoms): 82 s on one H100.", "ωB97M-V single points on 5 structures in our DFT code, with a search for lower electronic states (131 atoms): 207 s on one H100.", "r²SCAN+rVV10 force constants by finite differences in our DFT code, 6 runs (116 to 131 atoms): 556 to 2,325 s each on 16 vCPUs (AMD EPYC, Intel Xeon).", "r²SCAN+rVV10 force constants by finite differences in our DFT code, 2 runs (5 to 15 atoms): 118 to 120 s each on 8 vCPUs (AMD EPYC, Intel Xeon)."]}